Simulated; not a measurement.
{"formula": "ScCo2GeC", "space_group": "Cmcm", "property": "electric field gradients and quadrupole couplings", "method": {"name": "r²SCAN", "program": "dft", "known_error": "In our tests on 74 crystals, 83 quadrupole couplings of various elements lay typically 10% from the measured ones, and within 25% four times in five, though small ones can be far off."}, "notes": ["The gradients are for atoms at rest. Vzz is the tensor's principal value of largest size. A coupling is the size of eQVzz/h, for the isotope's tabulated quadrupole moment Q (Stone, IAEA, INDC(NDS)-0833, 2021).", "The remaining notes are on the crystal's structure and ground state.", "r²SCAN puts the magnetic metals Cr, Fe and Co too low in energy beside many of their compounds, so one that has been made can seem unstable, most of all where that element is among its competing phases."], "caution": "Some of these results are doubtful; see the notes after them.", "structure": {"cell": {"a": 3.566, "b": 10.477, "c": 6.678}, "sites": [["Sc", "4c", 0, 0.4582, 0.25], ["Co", "8f", 0, 0.1596, 0.0545], ["Ge", "4c", 0, 0.734, 0.25], ["C", "4a", 0, 0, 0]], "relaxed_in": "r²SCAN", "starting_structure": "a calculated one, made by putting other elements into a structure from the Materials Project or the Crystallography Open Database and relaxing it with the learned potential PET-OMat"}, "values": {"sites": {"Sc": {"Vzz_1e21_V_per_m2": 1.5, "asymmetry": 0.36, "Vzz_axis": "along b", "isotope": "45Sc", "quadrupole_coupling_size_MHz": 8.01, "highest_NQR_line_MHz": 1.69}, "Co": {"Vzz_1e21_V_per_m2": 4.49, "asymmetry": 0.05, "isotope": "59Co", "quadrupole_coupling_size_MHz": 45.6, "highest_NQR_line_MHz": 9.76}, "Ge": {"Vzz_1e21_V_per_m2": 7.04, "asymmetry": 0.28, "isotope": "73Ge", "quadrupole_coupling_size_MHz": 33.4, "highest_NQR_line_MHz": 5.52}, "C": {"Vzz_1e21_V_per_m2": -3.11, "asymmetry": 0.51}}}, "ground_state": {"method": "r²SCAN", "program": "dft", "energy_above_hull_meV_per_atom": 20, "magnetic_order": "none"}, "notes_on_the_results": {"notes": ["At Co, Ge and C, a coarser mesh of k-points may change the gradient by up to a quarter, or by 0.04 × 10²¹ V/m² where it is small."]}, "run_times": {"this_property": ["r²SCAN single point with electric field gradients, 2 runs (10 atoms): 15 s (1,500 k-points) and 30 s (3,072 k-points) on 16 vCPUs (AMD EPYC)."]}}